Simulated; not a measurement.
{"formula": "CdZnSi2As4", "space_group": "I-4", "property": "orbital make-up of the electronic states", "method": {"name": "r²SCAN, with Löwdin's projections of the states", "program": "our DFT code", "known_error": "In our tests on 61 crystals, our DFT code and VASP agreed within 0.05 eV on a centre and 1 point on a share nine times in ten, but another choice of orbitals often changes a share by 10 to 60% of itself, and typically moves a centre by 0.1 eV, or by 0.3 for an early metal's d and 0.7 for a metal's p."}, "notes": ["Our DFT code projects the states on free atoms' orbitals, made orthogonal by Löwdin's method, and our own script averages over energy, so counts and shares are approximate.", "A shell's centre is the mean energy of the middle 80% of its filled states, over all its element's atoms, and its marks are the means around their 10% and 90% points. Its count includes its share of the bonds, so a formally empty shell has one too.", "In our tests against measurement (in arXiv:1505.05245 and arXiv:2007.11150), r²SCAN put the d states of Zn and Cd 1.6 to 3.2 eV too high.", "Energies are from the valence-band top, and states are counted down to −17 eV. A shell may have gaps between its marks, so its centre is a mean and needn't be a level. Weight in a distant band can pull a mark far out, and the centre too.", "The shares of the highest filled and the lowest empty state are means over any states that are degenerate with them. Those within 0.3 eV can differ, since a flatter band nearby can outweigh that state.", "The remaining notes are on the crystal's structure and ground state.", "The gap in r²SCAN is typically 20 to 30% too narrow, by our tests."], "caution": "Some of these results are doubtful; see the notes after them.", "structure": {"cell": {"a": 5.753, "c": 10.969}, "sites": [["Cd", "2a", 0, 0, 0], ["Zn", "2c", 0, 0.5, 0.25], ["Si", "2b", 0, 0, 0.5], ["Si", "2d", 0, 0.5, 0.75], ["As", "8g", 0.2232, 0.2391, 0.63]], "relaxed_in": "r²SCAN", "starting_structure": "a calculated one from the Open Quantum Materials Database"}, "values": {"filled_shells": {"Cd 4d": {"electrons_per_atom": 10.0, "centre_eV": -8.43, "lower_mark_eV": -8.7, "upper_mark_eV": -8.1}, "Zn 3d": {"electrons_per_atom": 10.0, "centre_eV": -6.92, "lower_mark_eV": -7.2, "upper_mark_eV": -6.6}, "Si 3p": {"electrons_per_atom": 2.4, "centre_eV": null, "lower_mark_eV": null, "upper_mark_eV": -1.9}, "As 4s": {"electrons_per_atom": 1.6, "centre_eV": -10.94, "lower_mark_eV": -12.8, "upper_mark_eV": -4.8}, "As 4p": {"electrons_per_atom": 4.0, "centre_eV": -2.89, "lower_mark_eV": -6.8, "upper_mark_eV": -0.7}}, "shares_within_0.3_eV_of_the_valence_band_top_percent": {"As 4p": 86, "Si 3p": 4, "Cd 4d": 2, "Zn 3d": 1, "As 4s": 1, "the rest": 6}, "shares_within_0.3_eV_of_the_conduction_band_bottom_percent": {"As 4p": 21, "As 4s": 19, "Si 3p": 16, "the rest": 45}, "shares_of_the_highest_filled_state_percent": {"As 4p": 87, "Si 3p": 4, "Zn 3d": 2, "Cd 4d": 1, "As 4s": 1, "the rest": 5}, "shares_of_the_lowest_empty_state_percent": {"As 4s": 34, "As 4p": 9, "the rest": 57}}, "ground_state": {"method": "r²SCAN", "program": "our DFT code", "energy_above_hull_meV_per_atom": 12, "magnetic_order": "none"}, "notes_on_the_results": {"notes": ["Part of Si 3p lies far down, among the s bands, which pull its lower mark down to −11.4 eV, and can pull its centre too, which comes out at −5.08 eV, so neither is given as a value.", "The rest of the states lies in shells that aren't named, such as most elements' outer s, or in no orbital, as between the atoms. At the conduction-band bottom it is so large that the named shells are a poor description. Most metals' empty p shells aren't projected on, so their neighbours' counts and shares take in part of that weight."]}, "run_times": {"this_property": ["Our DFT code, r²SCAN single point with density of states (8 atoms, 5×5×5 k-mesh, 11×11×11 k-mesh for the density of states): 30 s on 16 vCPUs (AMD EPYC)."]}}